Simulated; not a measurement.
{"material": "RuAl(110) on Li₂O(111) (antifluorite structure)", "family": "metal films on oxides and halides", "design": {"metal": "RuAl(110)", "substrate": "Li2O(111)"}, "interface": "RuAl(110) on Li₂O(111) (antifluorite structure)", "metal_structure": "caesium chloride", "model": "A clean film on a clean face, at 0 K. It is strained to a common cell with at least six of its atoms to a layer, and never to a smaller one or a multiple of that, even where the two lattices match, so it usually meets the face at many different sites. The work of adhesion is the work to part them, or twice the metal's surface energy if that is less. The contact angle follows from it by the Young–Dupré equation.", "method": "r²SCAN+rVV10 with PAW at 450 eV, in the DFT code. The learned potential PET-MAD searched for the face's reconstruction and the film's placing, and DFT relaxed the lowest that it found, with the ceramic's lower half held and the film's outer layers rigid. There is no dipole correction. Each material's crystal and surface energy, and an insulator's band edges, were calculated once beforehand, and aren't among this design's timed runs.", "check_against_measurements": {"summary": "The work of adhesion was compared with published wetting, mostly read at second hand (Harding 1970, Ogino 1973, Li 1992, Gladkikh 2015, and others). Nearly all is of liquid drops, whose works were divided by 0.78, the median ratio of the liquids' measured tensions to the calculated surface energies. On 46 pairs, changes were 0.73 J/m² off, against 0.84 for predicting none, but changes of substrate alone were no better than predicting none, and Fe, Co and Ni on silica came out about 1 J/m² too low. So the least change is supported only for a change of metal. A single contact angle, fitted to all pairs, does better, at 0.60. Pairs that reacted in the laboratory were left out, though some are allowed here, such as Ti on MgO. The angle was not scored, and the height and the barrier are unchecked. Three pairs that were found later, on Y₂O₃ and BaTiO₃, were missed by 0.4 to 0.6 J/m², and leave those figures nearly as they are. Only 16 of the listed crystals were compared, so the rest are unchecked, as are films of Sb, Bi and compounds.", "properties": {"work of adhesion": {"bar": "missed, with an error in a change of 0.73 J/m² where at most 0.45 was allowed, and 73% of signs right where 80% were needed", "least_change_taken_as_resolved": "0.8 J/m²"}}, "failed": {"a work of adhesion's change between two substrates": "an error in a change of 0.68 J/m², against a bar of 0.45 and 0.60 for predicting no change"}}, "known_limit": "The work to part is the strained film's, while the metal's surface energy is the unstrained one. The contact angle, the cap on the work of adhesion and any interface energy therefore mix the two, and may be biased where the strain changes the film's area by over 5%, as it does in this cell. The size of that bias wasn't calculated.", "warnings": ["The film is perfectly ordered, and none of its elements is let gather at a face. Its contact angle is only formal."], "work_of_adhesion_J_per_m2": 0.78, "work_to_part_J_per_m2": 0.78, "work_to_part_before_sides_relax_J_per_m2": 1.44, "work_to_part_by_PET_MAD_J_per_m2": 0.46, "given_back_as_sides_relax_J_per_m2": {"film": 0.28, "ceramic": 0.38}, "contact_angle_degrees": 135, "metal_surface_energy_J_per_m2": 2.7, "ceramic_surface_energy_mean_of_both_faces_J_per_m2": 0.76, "first_layer_above_highest_ceramic_atom_angstrom": 2.49, "first_layer_to_nearest_ceramic_atom": {"Al–Li": {"least_angstrom": 2.69, "mean_angstrom": 2.83, "film_atoms": 4, "film_atoms_near_the_least": 4, "near_means_within_angstrom": 0.35}, "Al–O": {"least_angstrom": 3.67, "mean_angstrom": 3.67, "film_atoms": 4, "film_atoms_near_the_least": 4, "near_means_within_angstrom": 0.35}, "Ru–Li": {"least_angstrom": 2.71, "mean_angstrom": 2.82, "film_atoms": 4, "film_atoms_near_the_least": 4, "near_means_within_angstrom": 0.35}, "Ru–O": {"least_angstrom": 2.06, "mean_angstrom": 3.2, "film_atoms": 4, "film_atoms_near_the_least": 1, "near_means_within_angstrom": 0.35}}, "in_the_top_angstrom_of_a_cell_of_the_bare_face": "1 Li and 1 O", "area_angstrom2": 45.1, "film_principal_strains": [-0.0423, -0.0616], "angle_as_laid_between_film_shortest_in_plane_bond_and_face_shortest_repeat_degrees": 25.3, "k_mesh": [5, 3, 1], "electron_barrier_with_HSE06_edges_eV": 4.27, "ceramic_HSE06_gap_on_its_mesh_eV": 6.67, "barrier_range_over_the_middle_atoms_eV": 0.6, "barrier_definition": "The bulk's HSE06 conduction edge, lined up on the electrostatic potential at the slab's middle atoms, less the slab's r²SCAN+rVV10 Fermi level. The range is the span of those atoms' line-ups. That span is between single sites of a thin, relaxed slab, and isn't the mean's error. In 173 test designs the innermost atoms alone moved the mean by at most about 0.25 eV.", "bulk_HSE06_and_r2SCAN_edges_seconds_on_16_CPUs": 6, "crystals": ["RuAl is indexed in Pm-3m, with a = 2.977 Å, as DFT relaxed it. It started from the Crystallography Open Database's entry 1527371, which PET-MAD relaxed first."], "structure_relaxed_by_PET_MAD": {"cell_angstrom": [[4.839, 2.794, 0.0], [-6.451, 5.587, 0.0], [0.0, 0.0, 29.34]], "elements": ["Li", "Li", "Li", "Li", "Li", "O", "O", "O", "O", "O", "Li", "Li", "Li", "Li", "Li", "Li", "Li", "Li", "Li", "Li", "O", "O", "O", "O", "O", "Li", "Li", "Li", "Li", "Li", "Li", "Li", "Li", "Li", "Li", "O", "O", "O", "O", "O", "Li", "Li", "Li", "Li", "Li", "Li", "Li", "Li", "Li", "Li", "O", "O", "O", "O", "O", "Li", "Li", "Li", "Li", "Li", "Al", "Al", "Al", "Al", "Ru", "Ru", "Ru", "Ru", "Al", "Al", "Al", "Al", "Ru", "Ru", "Ru", "Ru", "Al", "Al", "Al", "Al", "Ru", "Ru", "Ru", "Ru", "Al", "Al", "Al", "Al", "Ru", "Ru", "Ru", "Ru"], "positions_angstrom": [[-4.844, 4.652, 5.5], [1.608, 4.652, 5.5], [-1.618, 4.652, 5.5], [-3.231, 7.446, 5.5], [-0.005, 1.859, 5.5], [-1.616, 6.515, 6.133], [-0.004, 3.721, 6.133], [-3.229, 3.721, 6.133], [-4.842, 6.515, 6.133], [3.222, 3.721, 6.133], [-3.23, 5.585, 6.797], [-1.618, 2.791, 6.797], [-0.005, 5.585, 6.797], [4.834, 2.791, 6.797], [1.608, 2.791, 6.797], [-1.613, 6.516, 8.118], [-0.0, 3.723, 8.118], [-3.226, 3.723, 8.118], [-4.839, 6.516, 8.118], [3.226, 3.723, 8.118], [-3.224, 5.588, 8.782], [-1.611, 2.794, 8.782], [0.002, 5.588, 8.782], [-6.45, 5.588, 8.782], [1.615, 2.794, 8.782], [-4.839, 4.656, 9.442], [1.613, 4.656, 9.442], [-1.613, 4.656, 9.442], [3.226, 1.862, 9.442], [0.0, 1.862, 9.442], [-3.226, 5.59, 10.759], [-1.646, 2.775, 10.755], [0.001, 5.623, 10.746], [0.003, -0.002, 10.76], [1.644, 2.776, 10.746], [-4.831, 4.664, 11.408], [1.586, 4.639, 11.443], [-1.588, 4.637, 11.451], [-3.214, 7.45, 11.409], [-0.003, 1.893, 11.451], [-1.6, 6.511, 12.087], [-0.006, 3.721, 11.896], [-3.221, 3.723, 12.092], [1.614, 0.945, 12.088], [3.226, 3.73, 12.091], [-4.819, 4.68, 13.388], [1.613, 4.656, 13.461], [-1.645, 4.669, 13.504], [3.256, 1.867, 13.386], [-0.004, 1.829, 13.504], [-1.6, 6.526, 14.039], [-0.021, 3.709, 14.641], [-3.231, 3.708, 14.01], [1.626, 0.938, 14.038], [3.211, 3.727, 14.01], [-3.236, 5.649, 14.795], [-1.738, 2.721, 14.853], [-0.004, 5.755, 14.84], [0.046, -0.038, 14.794], [1.756, 2.707, 14.838], [-1.946, 9.639, 17.408], [-3.912, 13.04, 17.405], [0.439, 10.972, 17.503], [-6.401, 11.645, 17.505], [-2.162, 7.136, 17.348], [-4.19, 10.61, 17.374], [0.265, 8.516, 17.35], [-1.69, 12.057, 16.726], [-0.941, 7.83, 19.537], [-2.952, 11.326, 19.522], [1.477, 9.229, 19.536], [-5.377, 9.926, 19.552], [-3.157, 8.891, 19.568], [-5.164, 12.366, 19.569], [-0.752, 10.287, 19.578], [-2.752, 13.752, 19.578], [-1.948, 9.576, 21.734], [-3.964, 13.068, 21.734], [0.471, 10.972, 21.734], [-6.384, 11.671, 21.734], [-2.15, 7.131, 21.735], [-4.166, 10.623, 21.735], [0.269, 8.528, 21.735], [-1.747, 12.02, 21.735], [-0.94, 7.83, 23.84], [-2.956, 11.322, 23.84], [1.479, 9.226, 23.84], [-5.376, 9.925, 23.84], [-3.158, 8.877, 23.84], [-5.174, 12.369, 23.84], [-0.739, 10.274, 23.84], [-2.755, 13.766, 23.84]]}, "structure_relaxed_by_DFT": {"cell_angstrom": [[4.839, 2.794, 0.0], [-6.451, 5.587, 0.0], [0.0, 0.0, 29.34]], "elements": ["Li", "Li", "Li", "Li", "Li", "O", "O", "O", "O", "O", "Li", "Li", "Li", "Li", "Li", "Li", "Li", "Li", "Li", "Li", "O", "O", "O", "O", "O", "Li", "Li", "Li", "Li", "Li", "Li", "Li", "Li", "Li", "Li", "O", "O", "O", "O", "O", "Li", "Li", "Li", "Li", "Li", "Li", "Li", "Li", "Li", "Li", "O", "O", "O", "O", "O", "Li", "Li", "Li", "Li", "Li", "Al", "Al", "Al", "Al", "Ru", "Ru", "Ru", "Ru", "Al", "Al", "Al", "Al", "Ru", "Ru", "Ru", "Ru", "Al", "Al", "Al", "Al", "Ru", "Ru", "Ru", "Ru", "Al", "Al", "Al", "Al", "Ru", "Ru", "Ru", "Ru"], "positions_angstrom": [[-4.844, 4.652, 5.5], [1.608, 4.652, 5.5], [-1.618, 4.652, 5.5], [-3.231, 7.446, 5.5], [-0.005, 1.859, 5.5], [-1.616, 6.515, 6.133], [-0.004, 3.721, 6.133], [-3.229, 3.721, 6.133], [-4.842, 6.515, 6.133], [3.222, 3.721, 6.133], [-3.23, 5.585, 6.797], [-1.618, 2.791, 6.797], [-0.005, 5.585, 6.797], [4.834, 2.791, 6.797], [1.608, 2.791, 6.797], [-1.613, 6.516, 8.118], [-0.0, 3.723, 8.118], [-3.226, 3.723, 8.118], [-4.839, 6.516, 8.118], [3.226, 3.723, 8.118], [-3.224, 5.588, 8.782], [-1.611, 2.794, 8.782], [0.002, 5.588, 8.782], [-6.45, 5.588, 8.782], [1.615, 2.794, 8.782], [-4.839, 4.656, 9.442], [1.613, 4.656, 9.442], [-1.613, 4.656, 9.442], [3.226, 1.862, 9.442], [0.0, 1.862, 9.442], [-3.229, 5.589, 10.76], [-1.65, 2.771, 10.752], [0.001, 5.626, 10.744], [0.001, -0.005, 10.76], [1.648, 2.774, 10.745], [-4.836, 4.662, 11.397], [1.582, 4.637, 11.432], [-1.592, 4.634, 11.439], [-3.218, 7.448, 11.397], [-0.008, 1.89, 11.439], [-1.604, 6.502, 12.077], [-0.01, 3.718, 11.874], [-3.223, 3.723, 12.087], [1.604, 0.946, 12.077], [3.227, 3.726, 12.087], [-4.828, 4.678, 13.369], [1.616, 4.656, 13.45], [-1.658, 4.663, 13.508], [3.251, 1.859, 13.37], [-0.015, 1.818, 13.508], [-1.608, 6.516, 14.006], [-0.033, 3.704, 14.703], [-3.24, 3.708, 13.999], [1.615, 0.935, 14.006], [3.205, 3.719, 14.0], [-3.254, 5.644, 14.786], [-1.762, 2.706, 14.86], [-0.007, 5.767, 14.834], [0.038, -0.056, 14.786], [1.766, 2.696, 14.834], [-1.938, 9.634, 17.417], [-3.909, 13.049, 17.42], [0.456, 10.975, 17.509], [-6.39, 11.665, 17.508], [-2.151, 7.143, 17.394], [-4.176, 10.619, 17.406], [0.281, 8.527, 17.396], [-1.679, 12.063, 16.766], [-0.931, 7.832, 19.584], [-2.949, 11.328, 19.573], [1.485, 9.236, 19.586], [-5.368, 9.931, 19.595], [-3.148, 8.894, 19.578], [-5.156, 12.372, 19.579], [-0.742, 10.286, 19.588], [-2.747, 13.76, 19.587], [-1.942, 9.581, 21.747], [-3.958, 13.073, 21.747], [0.477, 10.978, 21.747], [-6.377, 11.676, 21.747], [-2.144, 7.137, 21.747], [-4.16, 10.629, 21.747], [0.276, 8.534, 21.747], [-1.74, 12.026, 21.747], [-0.934, 7.835, 23.852], [-2.95, 11.327, 23.852], [1.486, 9.232, 23.852], [-5.369, 9.931, 23.852], [-3.152, 8.883, 23.852], [-5.168, 12.375, 23.852], [-0.732, 10.28, 23.852], [-2.748, 13.772, 23.852]]}, "run_times": ["search of a film's placings with PET-MAD (92 atoms): 83 s on 16 vCPUs (AMD EPYC).", "r²SCAN+rVV10 relaxation of a slab, 5 runs (32 to 92 atoms): 31 to 181 s each on 16 vCPUs (AMD EPYC).", "r²SCAN+rVV10 levels of a slab (92 atoms): 41 s on 16 vCPUs (AMD EPYC)."]}